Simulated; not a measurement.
{"formula": "Hf3Ir2Sn3", "space_group": "P-62m", "property": "plasma frequency and Fermi velocity", "method": {"name": "r²SCAN", "program": "The DFT code and BoltzTraP2 26.3.1", "known_error": "In our tests on 28 metals, its plasma frequencies missed the measured ones by 13% in the median and were mostly too high, most of all in the magnets Fe and FeSn, at 1.7 and 2.6 times the measured."}, "notes": ["BoltzTraP2 interpolated the bands from 132 irreducible k-points. The sums over the Fermi surface are at 300 K, without spin–orbit coupling. The plasma frequency is Drude's, unscreened. All electrons are taken to have one mean free path λ, which isn't calculated. Correlations that make electrons heavier are left out."], "structure": {"cell": {"a": 7.6, "c": 3.168}, "sites": [["Hf", "3f", 0.3919, 0, 0], ["Ir", "2d", "1/3", "2/3", 0.5], ["Sn", "3g", 0.7478, 0, 0.5]], "relaxed_in": "r²SCAN", "starting_structure": "a calculated one from the Alexandria database"}, "values": {"plasma_frequency_eV": 3.66, "rms_fermi_velocity_1e5_m_per_s": 4.64, "resistivity_times_mean_free_path_1e-16_ohm_m2": 18.5, "lowest_plasma_frequency_eV": 3.07, "highest_plasma_frequency_eV": 3.92, "resistivity_times_mean_free_path_along_best_axis_1e-16_ohm_m2": 15.8, "resistivity_times_mean_free_path_along_worst_axis_1e-16_ohm_m2": 28.2}, "ground_state": {"method": "r²SCAN", "program": "dft", "energy_above_hull_meV_per_atom": 77, "magnetic_order": "none"}, "notes_on_the_results": {"notes": ["The plasma frequency is 3.92 eV in the ab plane and 3.07 along c, with a root mean square of 3.66. On their own k-mesh, these sums have 0.47 states per eV and atom at the Fermi level.", "The resistivity times λ is 15.8 × 10⁻¹⁶ Ω m² in the ab plane and 28.2 along c, with a harmonic mean of 18.5."]}, "run_times": {"this_property": ["r²SCAN single point with band energies, 2 runs (8 atoms, 324 k-points): 21 s (bands at 56 k-points) and 31 s (bands at 132 k-points) on 4 vCPUs (AMD EPYC).", "r²SCAN single point with band energies (8 atoms, 324 k-points, bands at 320 k-points): 27 s on 16 vCPUs (AMD EPYC).", "BoltzTraP2, band interpolation and Boltzmann transport, 2 runs (8 atoms, 5 bands): 7 s (56 irreducible k-points) and 7 s (132 irreducible k-points) on 4 vCPUs (AMD EPYC).", "Together these used 12 vCPU-minutes."]}}